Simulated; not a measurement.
{"formula": "Mn2Zn6Ga", "space_group": "Fmmm", "property": "electric field gradients and quadrupole couplings", "method": {"name": "r²SCAN", "program": "dft", "known_error": "In our tests on 74 crystals, none a known magnet or with a U, 83 quadrupole couplings lay typically 10% from the measured ones, but small ones can be far off, and in four salts with nearly degenerate d orbitals Fe's Mössbauer splittings were mostly 1.6 to 3 times too large."}, "notes": ["The gradients are for atoms at rest. Vzz is the tensor's principal value of largest size. A coupling is the size of eQVzz/h, for the isotope's tabulated quadrupole moment Q (Stone, IAEA, INDC(NDS)-0833, 2021). A site's number counts its element's sites in the structure's order.", "The gradients are those of the magnetic state, whose order, uneven filling of the orbitals or slight distortion can give a site a gradient or an asymmetry that the structure's symmetry forbids. Where it makes a site's atoms differ, the largest is given. An NQR line leaves out the hyperfine field of that order, which would split it.", "The remaining notes are on the crystal's structure and ground state.", "r²SCAN can give a metal moments that are too large, or that the real one lacks, and can choose the wrong order."], "caution": "Some of these results are doubtful; see the notes after them.", "structure": {"cell": {"a": 3.807, "b": 11.584, "c": 11.511}, "sites": [["Mn", "8h", 0, 0.3389, 0], ["Zn", "8i", 0, 0, 0.3288], ["Zn", "16m", 0, 0.169, 0.1665], ["Ga", "4a", 0, 0, 0]], "relaxed_in": "r²SCAN", "starting_structure": "a calculated one from the Alexandria database"}, "values": {"sites": {"Mn": {"Vzz_1e21_V_per_m2": 1.93, "asymmetry": 0.5, "isotope": "55Mn", "quadrupole_coupling_size_MHz": 15.4, "highest_NQR_line_MHz": 4.42}, "Zn1": {"Vzz_1e21_V_per_m2": 1.3, "asymmetry": 0.37, "isotope": "67Zn", "quadrupole_coupling_size_MHz": 3.84, "highest_NQR_line_MHz": 1.12}, "Zn2": {"Vzz_1e21_V_per_m2": -1.45, "asymmetry": 0.93, "isotope": "67Zn", "quadrupole_coupling_size_MHz": 4.27, "highest_NQR_line_MHz": 1.14}, "Ga": {"Vzz_1e21_V_per_m2": 5.53, "asymmetry": 0.49, "Vzz_axis": "along c", "isotope": "69Ga", "quadrupole_coupling_size_MHz": 22.9, "highest_NQR_line_MHz": 11.9}}}, "ground_state": {"method": "r²SCAN", "program": "dft", "energy_above_hull_meV_per_atom": 35, "magnetic_order": "antiferromagnetic"}, "notes_on_the_results": {"notes": ["By Löwdin's projections, Ga's p orbital along the axis of Vzz holds 1.11 electrons, and the two across it 1.13 each on average. These counts move charge from anions to cations, so they compare only between sites with like neighbours, and to about 0.03 electron. In our tests an imbalance of under 0.2 electron followed the gradient poorly.", "At Mn, Zn1 and Zn2, a coarser mesh of k-points may change the gradient by up to a quarter, or by 0.04 × 10²¹ V/m² where it is small.", "Where the asymmetry is near 1, Vzz's sign and axis say little."]}, "run_times": {"this_property": ["r²SCAN single point with electric field gradients, 2 runs (18 atoms, spin-polarised): 33 s (324 k-points) and 52 s (768 k-points) on 16 vCPUs (AMD EPYC).", "r²SCAN single point (18 atoms, 324 k-points, spin-polarised): 53 s on 16 vCPUs (AMD EPYC).", "Together these used 37 vCPU-minutes."]}}